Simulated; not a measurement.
{"formula": "Ce2Pb3Bi3", "space_group": "Pmmm", "property": "electric field gradients and quadrupole couplings", "method": {"name": "r²SCAN+rVV10", "program": "dft", "known_error": "In our tests on 74 crystals, none a known magnet or with a U, 83 quadrupole couplings lay typically 10% from the measured ones, but small ones can be far off, and in four salts with nearly degenerate d orbitals Fe's Mössbauer splittings were mostly 1.6 to 3 times too large."}, "notes": ["The gradients are for atoms at rest. Vzz is the tensor's principal value of largest size. A coupling is the size of eQVzz/h, for the isotope's tabulated quadrupole moment Q (Stone, IAEA, INDC(NDS)-0833, 2021, and for Bi arXiv:2503.19488). A site's number counts its element's sites in the structure's order. The gradients are calculated with harder PAW data than usual, which can change the gradients at elements other than Bi by about a tenth.", "Spin–orbit coupling is left out, which can move the gradients at and beside Ce, Pb and Bi. In our tests it moved some heavy elements' by next to nothing, and Bi's in Bi₂Se₃ by over half.", "The gradients are those of the magnetic state, whose order, uneven filling of the orbitals or slight distortion can give a site a gradient or an asymmetry that the structure's symmetry forbids. Where it makes a site's atoms differ, the largest is given. An NQR line leaves out the hyperfine field of that order, which would split it.", "The remaining notes are on the crystal's structure and ground state.", "r²SCAN leaves the 4f electron of trivalent Ce at the Fermi level, which can make an insulator a metal. A partly filled 4f shell has several states in r²SCAN, and a calculation can end in one that is up to 0.1 eV per atom above the lowest.", "r²SCAN+rVV10 can give a metal moments that are too large, or that the real one lacks, and can choose the wrong order."], "values": {"sites": {"Ce": {"Vzz_1e21_V_per_m2": null}, "Pb1": {"Vzz_1e21_V_per_m2": 47.0, "asymmetry": 0.37}, "Pb2": {"Vzz_1e21_V_per_m2": 28.3, "asymmetry": 0.65}, "Pb3": {"Vzz_1e21_V_per_m2": 38.7, "asymmetry": 0.02}, "Bi1": {"Vzz_1e21_V_per_m2": 58.6, "asymmetry": 0.23, "Vzz_axis": "along b", "isotope": "209Bi", "quadrupole_coupling_size_MHz": 597, "highest_NQR_line_MHz": 99.2}, "Bi2": {"Vzz_1e21_V_per_m2": 70.1, "asymmetry": 0.07, "Vzz_axis": "along c", "isotope": "209Bi", "quadrupole_coupling_size_MHz": 715, "highest_NQR_line_MHz": 119}}}, "structure": {"cell": {"a": 4.673, "b": 4.976, "c": 10.24}, "sites": [["Ce", "2q", 0, 0, 0.2535], ["Pb", "1b", 0.5, 0, 0], ["Pb", "1e", 0, 0.5, 0], ["Pb", "1g", 0, 0.5, 0.5], ["Bi", "1d", 0.5, 0, 0.5], ["Bi", "2t", 0.5, 0.5, 0.2429]], "relaxed_in": "r²SCAN+rVV10", "starting_structure": "a calculated one, made by putting other elements into a structure from the Materials Project or the Crystallography Open Database and relaxing it with the learned potential PET-OMat"}, "ground_state": {"method": "r²SCAN+rVV10", "program": "dft", "energy_above_hull_meV_per_atom": 36, "magnetic_order": "antiferromagnetic"}, "notes_on_the_results": {"notes": ["In 10²¹ V/m², Vzz comes out as +3.51 (asymmetry 0.65) at Ce. That isn't given as a value, since the f shell may be partly filled, and this calculation can't be relied on for which of its orbitals are filled.", "By Löwdin's projections, Bi1's p orbital along the axis of Vzz holds 0.96 electrons, and the two across it 1.16 each on average; Bi2's p orbital along the axis of Vzz holds 0.92 electrons, and the two across it 1.17 each on average. These counts move charge from anions to cations, so they compare only between sites with like neighbours, and to about 0.03 electron. In our tests such counts followed large changes of a gradient, but not always those of about 10%.", "At Pb1, Pb2 and Pb3, a coarser mesh of k-points may change the gradient by up to a quarter, or by 0.04 × 10²¹ V/m² where it is small."]}, "run_times": {"this_property": ["r²SCAN+rVV10 single point with electric field gradients, 2 runs (16 atoms, spin-polarised, 800 eV cutoff): 11 min (192 k-points) and 14 min (392 k-points) on 16 vCPUs (Intel Xeon).", "r²SCAN+rVV10 single point (16 atoms, 192 k-points, spin-polarised): 2.9 min on 16 vCPUs (Intel Xeon).", "Together these used 7.4 vCPU-hours."]}}